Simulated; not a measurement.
{"formula": "Pt5Ga3", "space_group": "Cmmm", "property": "surface energy and work function", "of": {"face": "(2 2 1)", "termination": "PtGa, with Pt3Ga at 0.18 Å beneath it as cut"}, "method": {"name": "r²SCAN on a slab", "program": "our DFT code", "known_error": "In our r²SCAN tests, work functions were 0.2 eV too low on average and up to 0.7 (37 faces of 16 crystals), and five elements' mean surface energies within 21% of measurement; compounds' are untested."}, "notes": ["The surface stress is rough: in our test on one face of a metal, it went from 0.8 to 1.9 N/m with the mesh and the thickness.", "The cut breaks 26.5 Pt–Ga (2.51 to 2.79 Å), 15.1 Pt–Pt (2.75 to 2.96 Å) and 3.8 Ga–Ga (3.03 Å) bonds per nm², for the two new faces together.", "The slab is bare and stoichiometric. A learned potential (PET-OMat) chose its cut and starting positions, from which r²SCAN relaxed it. A reconstruction may have been missed, and no other thickness was tried.", "The values leave out spin–orbit coupling."], "values": {"surface_energy_J_per_m2": 1.23, "work_function_eV": 5.08, "tensile_surface_stress_averaged_over_directions_N_per_m": 3.9, "outer_atoms_move_out_from_slab_middle_A": {"Ga": -0.01, "Pt": -0.2}}, "structure": {"cell": {"a": 7.49, "b": 8.03, "c": 3.956}, "sites": [["Pt", "2a", 0, 0, 0], ["Pt", "4e", 0.25, 0.25, 0], ["Pt", "4h", 0.2933, 0, 0.5], ["Ga", "2b", 0.5, 0, 0], ["Ga", "4j", 0, 0.2136, 0.5]], "relaxed_in": "r²SCAN", "starting_structure": "a measured one from the Crystallography Open Database", "slab": {"atoms": 40, "thickness_A": 11.3, "surface_cell": {"a": 5.49, "b": 9.63, "gamma": 87.7}}}, "ground_state": {"method": "r²SCAN", "program": "our DFT code", "energy_above_hull_meV_per_atom": 23, "magnetic_order": "none"}, "notes_on_the_results": {"notes": ["The remaining notes are on the crystal's structure and ground state.", "An estimate puts this formula's other structure higher. It rests on a stored DFT result in VASP's r²SCAN, shifted by a fit to the scale of our DFT code's r²SCAN. Only the shift depends on a structure that a learned potential relaxed."]}, "run_times": {"this_property": ["The learned potential PET-OMat, first guess at the structure, which DFT may not use (8 atoms): 8 s on 4 vCPUs (AMD EPYC).", "The learned potential PET-OMat, screening and relaxations of candidate slabs, 3 runs (at most 112 atoms): from 40 s (1 face) to 3.4 min (12 faces) on 16 vCPUs (AMD EPYC), summing to 5.0 min.", "Our DFT code, r²SCAN relaxation in a fixed cell, 6 runs (cell with vacuum): from 33 s (24 atoms, 50 k-points, 5 steps) to 87 s (48 atoms, 36 k-points, 5 steps) on 16 vCPUs (AMD EPYC), summing to 6.8 min.", "Our DFT code, r²SCAN single point, 12 runs: from 17 s (8 atoms, 1,904 k-points) to 1.7 min (48 atoms, 64 k-points, cell with vacuum) on 16 vCPUs (AMD EPYC), summing to 9.8 min.", "Together these used 5.8 vCPU-hours.", "These runs were for 6 cuts of its faces together."]}}